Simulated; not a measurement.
{"formula": "CsSrCl3", "space_group": "Pm-3m", "property": "infrared spectrum", "method": {"name": "r²SCAN+rVV10, from the harmonic vibrations at Γ and the Born charges, with the response to a field in r²SCAN", "program": "dft", "known_error": "In our tests of r²SCAN on 200 measured infrared and Raman lines of 41 crystals, half of the frequencies were within 1.6% and nine in ten within 7%, soft ones worst, but no intensity was compared with a measurement."}, "notes": ["By symmetry, the optical modes are 3T1u, seen in infrared spectra alone; and T2u, seen in neither.", "Only a few kinds of bond are examined in naming a mode's motion, so it may also stretch others.", "The lines are at their harmonic, transverse frequencies. Stability away from Γ wasn't calculated. Intensities are areas, averaged over directions and for a mole of the formula as it's written. A relative one has the largest as 100, and is null where symmetry forbids the line. Only the main shares of the kinetic energy are given.", "The remaining notes are on the crystal's structure and ground state.", "The gap of a halide in r²SCAN+rVV10 is typically 25 to 35% too narrow, by our tests."], "caution": "Some of these results are doubtful; see the notes after them.", "values": {"infrared_active_lines": 3, "strongest_line_cm-1": 258, "its_intensity_km_per_mol": 411, "total_intensity_km_per_mol": 642, "highest_polar_longitudinal_frequency_cm-1": 290, "lines": [{"frequency_cm-1": 21, "symmetry": "T1u", "relative_intensity": 31, "raman_active": false, "kinetic_energy": "Cs 54%, Cl 40%"}, {"frequency_cm-1": 35, "symmetry": "T2u", "relative_intensity": null, "raman_active": false, "kinetic_energy": "Cl 100%"}, {"frequency_cm-1": 73, "symmetry": "T1u", "relative_intensity": 25, "raman_active": false, "kinetic_energy": "Cl 51%, Sr 44%"}, {"frequency_cm-1": 258, "symmetry": "T1u", "relative_intensity": 100, "raman_active": false, "kinetic_energy": "Cl 77%, Sr 23%", "motion": "stretches Sr–Cl"}]}, "structure": {"cell": {"a": 5.624}, "sites": [["Cs", "1a", 0, 0, 0], ["Sr", "1b", 0.5, 0.5, 0.5], ["Cl", "3c", 0, 0.5, 0.5]], "relaxed_in": "r²SCAN+rVV10", "starting_structure": "a calculated one from the Materials Cloud three-dimensional crystals database, as copied in the data set Massive Atomic Diversity"}, "ground_state": {"method": "r²SCAN+rVV10", "program": "dft", "energy_above_hull_meV_per_atom": 36, "magnetic_order": "none"}, "notes_on_the_results": {"notes": ["The Born charges, as means over directions and each element's atoms, are 1.29 for Cs, 2.38 for Sr and −1.22 for Cl. A line's dipole needn't follow from the mean Born charges, since their principal values run from −1.83 to −0.92 for Cl. A flat surface's strongest phonon polariton, at which the permittivity is −1, lies at 280 cm⁻¹.", "The polar mode at 21 cm⁻¹ is so soft that a small error in the forces would move it far.", "The remaining notes are on the crystal's structure and ground state.", "Another structure of this formula, one from the Materials Project in space group Pnma, lies 17 meV per atom below the crystal."]}, "run_times": {"this_property": ["r²SCAN+rVV10 finite-difference Γ-point phonons with their ground state (5 atoms, 54 k-points): 20 s on 4 vCPUs (AMD EPYC).", "r²SCAN DFPT permittivity and Born charges with their ground state (5 atoms, 54 k-points, further k-points of its own for the field's response): 15 s on 4 vCPUs (AMD EPYC).", "Together these used 2.3 vCPU-minutes."]}}